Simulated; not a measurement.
{"formula": "InGa7Sb8", "space_group": "F-43m", "property": "piezoelectric response", "method": {"name": "r²SCAN+rVV10, from the Berry phases and stresses of strained cells, the Born charges and the vibrations at Γ, at 0 K, with the response to a field in r²SCAN", "program": "dft", "known_error": "In our tests of r²SCAN on three crystals like wurtzite, d₃₃ was 2 to 20% from the measured one, and a soft crystal's coefficients, or those whose electrons' and atoms' parts largely cancel, can be much further off."}, "notes": ["The coefficients are the independent ones of one domain, in Voigt's notation, with x along a and y in the plane of a and b. e is for a held strain, and d for a free crystal.", "The values leave out spin–orbit coupling.", "The remaining notes are on the crystal's structure and ground state.", "With spin–orbit coupling a gap in r²SCAN+rVV10 is usually too narrow, so it needn't be nearer the real one than the gap without."], "caution": "Some of these results are doubtful; see the notes after them.", "values": {"largest_longitudinal_e_C_per_m2": null, "largest_longitudinal_d_pC_per_N": null, "largest_shear_d_pC_per_N": null, "size_of_hydrostatic_d_pC_per_N": null, "largest_longitudinal_g_mV_m_per_N": null, "largest_thickness_coupling_k2_percent": null, "largest_shear_thickness_coupling_k2_percent": null, "largest_clamped_film_e31f_C_per_m2": null, "largest_harvesting_figure_GPa": null, "e_C_per_m2": null, "d_pC_per_N": null}, "structure": {"cell": {"a": 12.317}, "sites": [["In", "4a", 0, 0, 0], ["Ga", "4b", 0.5, 0.5, 0.5], ["Ga", "24g", 0.0002, 0.25, 0.25], ["Sb", "16e", 0.375, 0.375, 0.375], ["Sb", "16e", 0.8707, 0.8707, 0.8707]], "relaxed_in": "r²SCAN+rVV10", "starting_structure": "an ordered model of a disordered alloy, made by putting other elements into a structure from the Materials Project or the Crystallography Open Database and relaxing it with the learned potential PET-OMat"}, "ground_state": {"method": "r²SCAN+rVV10", "program": "dft", "energy_above_hull_meV_per_atom": 10, "magnetic_order": "none"}, "notes_on_the_results": {"notes": ["The numbers that follow are only as calculated, and are too unsure to count as results. In r²SCAN+rVV10 the least direct gap is only 0.26 eV, which is too small for us to rely on the response to a field.", "Piezoelectric stress coefficient: e₁₄ = 0.23 C/m². Strain coefficient, for a free crystal, as calculated but too unsure to count: d₁₄ = 5.6 pC/N.", "Elastic constants, with the atoms free and no field: C₁₁ = 84.7, C₁₂ = 39.2 and C₄₄ = 41.2 GPa.", "The longitudinal e is largest in size along [111], at +0.27 C/m². Of that, +0.79 comes from the electrons with the atoms held, and −0.52 from the atoms' shifts, to which the vibration at 221 cm⁻¹ (64% Ga and 36% Sb, by kinetic energy) gives −0.47.", "A plate's most nearly longitudinal thickness vibration has a coupling k² of up to 0.4%, with the plate's normal along [111]. Along it, the static permittivity with the cell held is 17.1, and the stiffness against stretching is 109 GPa. A shear thickness vibration's k² is up to 0.8%, with the normal along [110]. Its motion is along (x, y, z) = (0.00, 0.00, 1.00), with an e of 0.23 C/m² in size and a stiffness at zero field of 41.2 GPa. The static permittivity along that normal is 17.1.", "In a film that its substrate holds in the plane, the transverse coefficient e₃₁,f, which is the charge on its faces for a stretch in the plane, is up to 0.23 C/m² in size, with the film's normal along [001]. With that normal, e₃₁,f is −0.23 C/m² for a stretch along (x, y, z) = (0.71, −0.71, 0.00), against +0.23 for one across that. Of the −0.23, −0.68 comes from the electrons with the atoms held, and +0.45 from the atoms' shifts, to which the vibration at 221 cm⁻¹ (64% Ga and 36% Sb, by kinetic energy) gives +0.40. The harvesting figure e₃₁,f²/ε is up to 0.3 GPa, with the normal along [001], where the film's relative permittivity is 17.1.", "In size, the largest longitudinal d is 3.2 pC/N, along [111]. The largest voltage coefficient g of a plate with electrodes on its faces, which is d over the free crystal's permittivity, both along its normal, is 21.1 mV m/N, along [111]. The largest shear coefficient of any cut is 5.6 pC/N in size, with the field along [001], and the shear in the plane normal to the field. The crystal isn't polar, so an equal pressure on all sides gives no polarisation.", "The electrons' and the atoms' parts largely cancel, so e and the figures that follow from it are rough.", "The remaining notes are on the crystal's structure and ground state.", "In r²SCAN+rVV10, a gap as narrow as this crystal's is often half the real one, or less."]}, "run_times": {"this_property": ["r²SCAN+rVV10 finite-difference Γ-point phonons with their ground state (16 atoms, 5×5×5 k-mesh): 2.7 min on 16 vCPUs (AMD EPYC).", "r²SCAN DFPT permittivity and Born charges with their ground state (16 atoms, 5×5×5 k-mesh, 7×7×7 k-mesh for the density and further k-points of its own for the field's response): 2.4 min on 16 vCPUs (AMD EPYC).", "r²SCAN+rVV10 single point with Berry-phase polarisation, 3 runs (16 atoms, 6×6×6 k-mesh): 79 s to 3.1 min each on 16 vCPUs (AMD EPYC), summing to 6.6 min.", "Together these used 3.1 vCPU-hours."]}}